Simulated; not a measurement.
{"formula": "Ca2Bi2O5", "space_group": "P2_1/c", "property": "point defect", "of": {"defect": "O vacancy", "site": ["O", "4e", 0.3104, 0.6779, 0.9396]}, "method": {"name": "HSE06 supercell at one k-point, with the atoms held where r²SCAN left them after a search in PBEsol, and corrected for its size", "program": "VASP 6.6.1, with our DFT code for the band gap and the permittivities, and pydefect 0.10.1 for the correction", "known_error": "Seven anion vacancies' levels were 0.5 eV from measured ones on average."}, "notes": ["In such a compound of Bi, HSE06's gap may be too wide as well as too narrow, and the levels' depths err with it.", "The remaining notes are on the crystal's structure and ground state.", "With spin–orbit coupling a gap in r²SCAN is usually too narrow, so it needn't be nearer the real one than the gap without."], "caution": "Some of these results are doubtful; see the notes after them.", "values": {"host_band_gap_eV": 2.89, "stable_charges": [2, 0], "further_charges_may_be_stable": true, "transition_levels": [{"charges": "+2/0", "above_valence_band_eV": 1.97, "below_conduction_band_eV": 0.92}]}, "structure": {"cell": {"a": 7.034, "b": 6.665, "c": 6.243, "beta": 104.15}, "sites": [["Ca", "4e", 0.3892, 0.0811, 0.2093], ["Bi", "4e", 0.1235, 0.6187, 0.2297], ["O", "2a", 0, 0, 0], ["O", "4e", 0.3104, 0.6779, 0.9396], ["O", "4e", 0.3339, 0.1041, 0.8197]], "relaxed_in": "r²SCAN", "starting_structure": "a guess, made by putting other elements into another crystal's structure, and relaxing or resizing it with learned potentials"}, "ground_state": {"method": "r²SCAN", "program": "our DFT code", "energy_above_hull_meV_per_atom": 51, "magnetic_order": "none"}, "notes_on_the_results": {"notes": ["By its imaginary polar vibration the perfect crystal would distort at 0 K, and these numbers are for the undistorted form.", "Charges from +2 to 0 were calculated, in a supercell of 72 atoms whose images lie 10.6 Å apart. There, at one mean-value k-point, away from Γ, VASP relaxed nine defect structures with PBEsol, and then, with r²SCAN, the best at each charge that the defect held. A relaxation stops, often at its first step in the second functional, once it is predicted to gain under 4 meV more in the first or 8 meV in the second, and that gain is counted. One that runs out of steps may have up to 50 meV left. The size correction (after Kumagai and Oba) uses a static permittivity taken as 28 to over 200 by axis. In our DFT code's perturbation theory with r²SCAN a polar vibration is imaginary, at 42i cm⁻¹, so the crystal has no static permittivity of its own, and that vibration is taken as real and very soft. Of three sites it is on the one that is lowest at a charge of +2, by 0.04 and 0.94 eV in PBEsol. Its other charges were started only there, and on another site its levels may differ.", "VASP then ran HSE06 on four of the defect's structures and on the perfect cell, with the atoms held. Those are the states that were stable in r²SCAN or might become so, and the hybrid hasn't tested any other charge. The valence-band top is the perfect cell's highest level, moved by r²SCAN's step from its k-point to the true top, and the gap of 2.9 eV is HSE06's by our DFT code. These values leave out spin–orbit coupling, which narrows the ground state's gap by 0.15 eV.", "As the Fermi level rises through the gap, the defect's charge goes from +2 to 0. (+2/0) lies 1.97 eV above the valence-band top and 0.92 eV below the conduction-band bottom. It takes more than one electron at once (negative U), and there the charge +1 lies 0.30 eV higher. No negative state was found to be stable in the gap.", "Counting from the valence-band top, the study from r²SCAN's energies, in the same gap, has (+2/0) at 1.89 eV.", "At a charge of +2, one O atom nearby moves 3.2 Å, into the empty site (so that the vacancy is then on that atom's site), and then has 2 Bi at 2.12 to 2.51 Å and 2 Ca at 2.36 to 2.78 Å. At a charge of 0, its 2 nearest Bi (at first 2.11 to 2.52 Å away) move about 0.05 Å inwards, and its nearest Ca (at first 2.40 Å away) moves about 0.25 Å outwards.", "No run was made at a negative charge, since the search stops where PBEsol shows no level of the defect's own for more electrons, so such a state isn't ruled out.", "At a charge of +2 the vacancy has moved from the site that is named to a neighbouring one, which may be of another kind. Only the nearest neighbours are listed, so longer bonds may be left out.", "The remaining notes are on the crystal's structure and ground state.", "Another structure of this formula, one from the Materials Project in space group P-1, lies 44 meV per atom below the crystal.", "Without spin–orbit coupling, a wide gap in r²SCAN of an oxide of Bi is typically within about 10% of the measured edge of absorption."]}, "run_times": {"this_property": ["Our DFT code, r²SCAN single point (18 atoms, 36 k-points): 10 s on 4 vCPUs (Intel Xeon).", "Our DFT code, HSE06 single point (18 atoms, 36 k-points): 81 s on 16 vCPUs (AMD EPYC).", "Our DFT code, r²SCAN single point with band energies (18 atoms, 80 k-points, bands at 4 k-points): 19 s on 4 vCPUs (Intel Xeon).", "Our DFT code, r²SCAN DFPT Γ-point phonons, permittivity and Born charges with their ground state (18 atoms, 60 k-points, further k-points of its own for the field's response): 74 s on 16 vCPUs (AMD EPYC).", "pydefect, finite-size charge corrections, 18 runs: 2 to 7 s each on 4 vCPUs, summing to 64 s.", "Its runs, timed or not, include those on the perfect crystal, and the semilocal search for the defect's structures."]}}